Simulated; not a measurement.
{"formula": "CaIn2O4", "space_group": "Cmcm", "property": "quasiparticle band gap", "method": {"name": "G₀W₀ from r²SCAN, without phonons or spin–orbit coupling, but for the values that name the coupling", "program": "dft", "known_error": "In our tests on 25 oxides such as SnO₂, CaO and LaAlO₃, G₀W₀ from r²SCAN missed 12 measured band gaps by 0.4 eV on average, either way, and lay 0.3 above 13 edges of absorption."}, "notes": ["For the gap with spin–orbit coupling, each band edge is moved as the coupling moves it in r²SCAN.", "Excitons absorb light below this gap: by some tens of meV in a covalent semiconductor, by up to several tenths of an eV in an oxide, and by 1 to 4 eV where molecular ions or separate groups, such as NO₂⁻ or VO₄³⁻, hold them.", "The DFT code gives the quasiparticle levels, and our own scripts extrapolate them in plane waves and k-points and interpolate them onto a denser mesh of k-points.", "Coordinates of k are in the reciprocal axes of the conventional cell."], "caution": "The crystal's structure or ground state is in some doubt; see the notes after the results.", "structure": {"cell": {"a": 3.201, "b": 10.573, "c": 10.459}, "sites": [["Ca", "4c", 0, 0.1118, 0.25], ["In", "8f", 0, 0.3659, 0.0725], ["O", "4a", 0, 0, 0], ["O", "4c", 0, 0.4568, 0.25], ["O", "8f", 0, 0.2727, 0.6125]], "relaxed_in": "r²SCAN", "starting_structure": "a guess, made by putting other elements into another crystal's structure, and relaxing or resizing it with learned potentials"}, "values": {"band_gap_eV": 3.61, "gap_type": "indirect", "valence_top_at": "zone-boundary point k = (0, 1, 0)", "conduction_bottom_at": "Γ", "least_direct_gap_eV": 3.75, "least_direct_gap_at": "Γ", "numerical_error_eV": 0.07, "quasiparticle_weight_at_valence_top": 0.77, "quasiparticle_weight_at_conduction_bottom": 0.83, "gap_between_the_same_states_in_r²SCAN_eV": 2.36, "gap_between_the_same_states_with_bare_exchange_eV": 10.6, "band_gap_with_spin_orbit_eV": 3.61, "least_direct_gap_with_spin_orbit_eV": 3.75}, "measured": ["Measured on CaIn2O4 (Pnma): band gap 3.2 eV (powder, approximate, RuO2-loaded photocatalyst).", "Measured on CaIn2O4 (orthorhombic, Pnma): band gap 3.88 eV (powder, diffuse reflectance)."], "ground_state": {"method": "r²SCAN", "program": "dft", "energy_above_hull_meV_per_atom": 14, "band_gap_eV": 2.36, "magnetic_order": "none"}, "notes_on_the_results": {"notes": ["On 24 k-points, with the screening and the empty bands cut off at 100 eV, G₀W₀'s gap is an unconverged 3.23 eV. Extrapolating the mesh, from 12 and 24 points, changes that by +0.01 eV. Extrapolating the basis, by runs with harder PAW files and cutoffs of up to 260 eV on a coarser mesh, and by a remainder that is fitted to higher cutoffs in small cells, changes it by +0.37 eV. The numerical error is about ±0.07 eV, mostly from the basis.", "Spin–orbit coupling changes r²SCAN's gap by under 0.02 eV.", "The remaining notes are on the crystal's structure and ground state.", "The crystal lies 14 meV per atom above another structure of this formula, one built by analogy with a form of SrIn₂O₄, in space group Pnma."]}, "run_times": {"this_property": ["G₀W₀@r²SCAN quasiparticle energies with their ground state, 5 runs (14 atoms): from 8 s (6 k-points, 462 bands, 100 eV screening cutoff) to 41 s (24 k-points, 462 bands, 100 eV screening cutoff) on 4 vCPUs (Intel Xeon), summing to 1.8 min.", "G₀W₀@r²SCAN quasiparticle energies with their ground state (14 atoms, 6 k-points, 1,761 bands, 260 eV screening cutoff): 46 s on 16 vCPUs (Intel Xeon).", "r²SCAN single point with band energies (14 atoms, 80 k-points, bands at 9 k-points): 13 s on 4 vCPUs (Intel Xeon).", "r²SCAN+SOC single point with band energies (14 atoms, 80 k-points, with a search for the band edges over many further k-points): 8 s on 16 vCPUs (AMD EPYC).", "Together these used 23 vCPU-minutes."]}}